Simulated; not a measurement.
{"formula": "ZrRhGa2", "space_group": "Cmcm", "property": "plasma frequency and Fermi velocity", "method": {"name": "r²SCAN", "program": "The DFT code and BoltzTraP2 26.3.1", "known_error": "In our tests on 28 metals, its plasma frequencies missed the measured ones by 13% in the median and were mostly too high, most of all in the magnets Fe and FeSn, at 1.7 and 2.6 times the measured."}, "notes": ["BoltzTraP2 interpolated the bands from 1876 irreducible k-points. The sums over the Fermi surface are at 300 K, without spin–orbit coupling. The plasma frequency is Drude's, unscreened. All electrons are taken to have one mean free path λ, which isn't calculated. Correlations that make electrons heavier are left out."], "values": {"plasma_frequency_eV": 4.13, "rms_fermi_velocity_1e5_m_per_s": 4.98, "resistivity_times_mean_free_path_1e-16_ohm_m2": 15.9, "lowest_plasma_frequency_eV": 3.2, "highest_plasma_frequency_eV": 4.85, "resistivity_times_mean_free_path_along_best_axis_1e-16_ohm_m2": 11.4, "resistivity_times_mean_free_path_along_worst_axis_1e-16_ohm_m2": 23.9}, "structure": {"cell": {"a": 4.218, "b": 9.747, "c": 6.392}, "sites": [["Zr", "4c", 0, 0.0817, 0.25], ["Rh", "4c", 0, 0.7981, 0.25], ["Ga", "8f", 0, 0.3703, 0.0492]], "relaxed_in": "r²SCAN", "starting_structure": "a calculated one from the Alexandria database"}, "ground_state": {"method": "r²SCAN", "program": "dft", "energy_above_hull_meV_per_atom": 15, "magnetic_order": "none"}, "notes_on_the_results": {"notes": ["The plasma frequency is 4.85 eV along a, 4.16 along b and 3.20 along c, with a root mean square of 4.13. On their own k-mesh, these sums have 0.43 states per eV and atom at the Fermi level.", "The resistivity times λ is 11.4 × 10⁻¹⁶ Ω m² along a, 16.8 along b and 23.9 along c, with a harmonic mean of 15.9.", "The remaining notes are on the crystal's structure and ground state.", "The crystal lies 15 meV per atom above another structure of this formula, one built by analogy with a form of ZrCoGa₂, in space group I4mm."]}, "run_times": {"this_property": ["r²SCAN single point with band energies (8 atoms, 320 k-points, bands at 108 k-points): 24 s on 4 vCPUs (AMD EPYC).", "r²SCAN single point with band energies, 6 runs (8 atoms, 320 k-points): from 10 s (bands at 320 k-points) to 32 s (bands at 1,876 k-points) on 16 vCPUs, summing to 99 s.", "BoltzTraP2, band interpolation and Boltzmann transport, 4 runs (8 atoms): from 5 s (6 bands, 108 irreducible k-points) to 24 s (7 bands, 1,876 irreducible k-points) on 4 vCPUs, summing to 50 s.", "Together these used 31 vCPU-minutes."]}}